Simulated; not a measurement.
{"formula": "Y3Ge4", "space_group": "Cmcm", "property": "shifts of the vibrations at Γ with pressure", "method": {"name": "harmonic modes at Γ, from force constants by perturbation theory in r²SCAN, in cells with 2% less and more volume, with the shape and atoms relaxed", "program": "The DFT code, with our own scripts for the modes and their slopes", "known_error": "In our only test on a metal, Sb, the slope was nearly twice the measured one, while in 14 insulators without moments, half of 62 measured slopes, all under 10 cm⁻¹ per GPa, were met within 0.4."}, "notes": ["A Grüneisen parameter is −d ln ν/d ln V, and a slope is that times the frequency over the bulk modulus, both at zero pressure and 0 K.", "In our tests, two codes' Grüneisen parameters differed by up to 0.15 for lines above 170 cm⁻¹, and mostly by up to 0.4 for those from 90 to 150, and none under 90 was compared. For a line near 90 cm⁻¹ that pressure softens fast, they were −5.9 and −4.4.", "The k-points can move a metal's low modes far: in our tests a denser mesh raised one by half in one metal, and made a large imaginary one real in another.", "Wavevectors q are in the reciprocal axes of the conventional cell."], "caution": "Some of these results are doubtful; see the notes after them.", "values": {"highest_mode_slope_cm-1_per_GPa": 4.9, "highest_mode_gruneisen_parameter": 1.76, "least_gruneisen_parameter_of_modes_from_50_cm-1": 0.8, "modes": [{"frequency_cm-1": 56, "symmetry": "B1u", "allowed_in": "infrared", "gruneisen_parameter": 3.0, "slope_cm-1_per_GPa": 2.1, "kinetic_energy_and_motion": "Ge 79%, Y 21%"}, {"frequency_cm-1": 61, "symmetry": "Ag", "allowed_in": "Raman", "gruneisen_parameter": 0.8, "slope_cm-1_per_GPa": 0.6, "kinetic_energy_and_motion": "Y 56%, Ge 44%"}, {"frequency_cm-1": 65, "symmetry": "B2u", "allowed_in": "infrared", "gruneisen_parameter": 4.5, "slope_cm-1_per_GPa": 3.6, "kinetic_energy_and_motion": "Ge 95%; stretches Ge–Ge"}, {"frequency_cm-1": 70, "symmetry": "B1g", "allowed_in": "Raman", "gruneisen_parameter": 1.4, "slope_cm-1_per_GPa": 1.3, "kinetic_energy_and_motion": "Y 50%, Ge 50%"}, {"frequency_cm-1": 73, "symmetry": "Au", "allowed_in": "neither Raman nor infrared", "gruneisen_parameter": 2.1, "slope_cm-1_per_GPa": 1.9, "kinetic_energy_and_motion": "Ge 62%, Y 38%"}, {"frequency_cm-1": 82, "symmetry": "B1u", "allowed_in": "infrared", "gruneisen_parameter": 2.6, "slope_cm-1_per_GPa": 2.7, "kinetic_energy_and_motion": "Ge 66%, Y 34%; stretches Ge–Ge"}, {"frequency_cm-1": 97, "symmetry": "B3g", "allowed_in": "Raman", "gruneisen_parameter": 0.8, "slope_cm-1_per_GPa": 0.9, "kinetic_energy_and_motion": "Y 61%, Ge 39%"}, {"frequency_cm-1": 110, "symmetry": "B3g", "allowed_in": "Raman", "gruneisen_parameter": 1.6, "slope_cm-1_per_GPa": 2.2, "kinetic_energy_and_motion": "Y 50%, Ge 50%"}, {"frequency_cm-1": 111, "symmetry": "B2u", "allowed_in": "infrared", "gruneisen_parameter": 1.9, "slope_cm-1_per_GPa": 2.6, "kinetic_energy_and_motion": "Y 72%, Ge 28%"}, {"frequency_cm-1": 112, "symmetry": "B3u", "allowed_in": "infrared", "gruneisen_parameter": 1.5, "slope_cm-1_per_GPa": 2.1, "kinetic_energy_and_motion": "Ge 91%"}, {"frequency_cm-1": 113, "symmetry": "B1g", "allowed_in": "Raman", "gruneisen_parameter": 1.7, "slope_cm-1_per_GPa": 2.4, "kinetic_energy_and_motion": "Ge 78%, Y 22%"}, {"frequency_cm-1": 119, "symmetry": "B2g", "allowed_in": "Raman", "gruneisen_parameter": 1.8, "slope_cm-1_per_GPa": 2.6, "kinetic_energy_and_motion": "Y 55%, Ge 45%"}, {"frequency_cm-1": 124, "symmetry": "B3u", "allowed_in": "infrared", "gruneisen_parameter": 2.3, "slope_cm-1_per_GPa": 3.5, "kinetic_energy_and_motion": "Ge 57%, Y 43%; stretches Ge–Ge"}, {"frequency_cm-1": 129, "symmetry": "B2u", "allowed_in": "infrared", "gruneisen_parameter": 1.1, "slope_cm-1_per_GPa": 1.8, "kinetic_energy_and_motion": "Y 56%, Ge 44%"}, {"frequency_cm-1": 133, "symmetry": "Ag", "allowed_in": "Raman", "gruneisen_parameter": 1.2, "slope_cm-1_per_GPa": 2.0, "kinetic_energy_and_motion": "Y 63%, Ge 37%"}, {"frequency_cm-1": 137, "symmetry": "B3g", "allowed_in": "Raman", "gruneisen_parameter": 1.3, "slope_cm-1_per_GPa": 2.3, "kinetic_energy_and_motion": "Y 67%, Ge 33%"}, {"frequency_cm-1": 138, "symmetry": "B1u", "allowed_in": "infrared", "gruneisen_parameter": 1.3, "slope_cm-1_per_GPa": 2.3, "kinetic_energy_and_motion": "Y 60%, Ge 40%"}, {"frequency_cm-1": 138, "symmetry": "Ag", "allowed_in": "Raman", "gruneisen_parameter": 1.3, "slope_cm-1_per_GPa": 2.3, "kinetic_energy_and_motion": "Y 71%, Ge 29%"}, {"frequency_cm-1": 151, "symmetry": "B3g", "allowed_in": "Raman", "gruneisen_parameter": 1.7, "slope_cm-1_per_GPa": 3.3, "kinetic_energy_and_motion": "Y 56%, Ge 44%"}, {"frequency_cm-1": 154, "symmetry": "B1u", "allowed_in": "infrared", "gruneisen_parameter": 1.9, "slope_cm-1_per_GPa": 3.7, "kinetic_energy_and_motion": "Y 54%, Ge 46%"}, {"frequency_cm-1": 155, "symmetry": "Au", "allowed_in": "neither Raman nor infrared", "gruneisen_parameter": 1.8, "slope_cm-1_per_GPa": 3.4, "kinetic_energy_and_motion": "Y 58%, Ge 42%"}, {"frequency_cm-1": 156, "symmetry": "B2u", "allowed_in": "infrared", "gruneisen_parameter": 1.9, "slope_cm-1_per_GPa": 3.6, "kinetic_energy_and_motion": "Ge 72%, Y 28%; stretches Ge–Ge"}, {"frequency_cm-1": 157, "symmetry": "B1g", "allowed_in": "Raman", "gruneisen_parameter": 1.8, "slope_cm-1_per_GPa": 3.6, "kinetic_energy_and_motion": "Y 78%, Ge 22%"}, {"frequency_cm-1": 158, "symmetry": "B2g", "allowed_in": "Raman", "gruneisen_parameter": 1.7, "slope_cm-1_per_GPa": 3.4, "kinetic_energy_and_motion": "Ge 55%, Y 45%"}, {"frequency_cm-1": 161, "symmetry": "Au", "allowed_in": "neither Raman nor infrared", "gruneisen_parameter": 1.9, "slope_cm-1_per_GPa": 3.8, "kinetic_energy_and_motion": "Ge 96%; stretches Ge–Ge"}, {"frequency_cm-1": 166, "symmetry": "B2u", "allowed_in": "infrared", "gruneisen_parameter": 0.9, "slope_cm-1_per_GPa": 1.8, "kinetic_energy_and_motion": "Ge 94%"}, {"frequency_cm-1": 170, "symmetry": "B3u", "allowed_in": "infrared", "gruneisen_parameter": 1.8, "slope_cm-1_per_GPa": 3.8, "kinetic_energy_and_motion": "Y 52%, Ge 48%"}, {"frequency_cm-1": 171, "symmetry": "B1u", "allowed_in": "infrared", "gruneisen_parameter": 0.96, "slope_cm-1_per_GPa": 2.1, "kinetic_energy_and_motion": "Ge 78%, Y 22%"}, {"frequency_cm-1": 180, "symmetry": "Ag", "allowed_in": "Raman", "gruneisen_parameter": 1.78, "slope_cm-1_per_GPa": 4.0, "kinetic_energy_and_motion": "Y 53%, Ge 47%"}, {"frequency_cm-1": 181, "symmetry": "B1g", "allowed_in": "Raman", "gruneisen_parameter": 1.58, "slope_cm-1_per_GPa": 3.6, "kinetic_energy_and_motion": "Y 50%, Ge 50%"}, {"frequency_cm-1": 183, "symmetry": "B3u", "allowed_in": "infrared", "gruneisen_parameter": 1.62, "slope_cm-1_per_GPa": 3.7, "kinetic_energy_and_motion": "Ge 53%, Y 47%; stretches Ge–Ge"}, {"frequency_cm-1": 191, "symmetry": "B1u", "allowed_in": "infrared", "gruneisen_parameter": 1.75, "slope_cm-1_per_GPa": 4.2, "kinetic_energy_and_motion": "Ge 92%; stretches Ge–Ge"}, {"frequency_cm-1": 195, "symmetry": "Ag", "allowed_in": "Raman", "gruneisen_parameter": 1.39, "slope_cm-1_per_GPa": 3.4, "kinetic_energy_and_motion": "Ge 72%, Y 28%"}, {"frequency_cm-1": 196, "symmetry": "B3g", "allowed_in": "Raman", "gruneisen_parameter": 1.58, "slope_cm-1_per_GPa": 3.9, "kinetic_energy_and_motion": "Ge 61%, Y 39%"}, {"frequency_cm-1": 206, "symmetry": "B2u", "allowed_in": "infrared", "gruneisen_parameter": 1.73, "slope_cm-1_per_GPa": 4.5, "kinetic_energy_and_motion": "Ge 64%, Y 36%"}, {"frequency_cm-1": 212, "symmetry": "B2u", "allowed_in": "infrared", "gruneisen_parameter": 1.42, "slope_cm-1_per_GPa": 3.8, "kinetic_energy_and_motion": "Ge 52%, Y 48%"}, {"frequency_cm-1": 218, "symmetry": "B1u", "allowed_in": "infrared", "gruneisen_parameter": 1.58, "slope_cm-1_per_GPa": 4.3, "kinetic_energy_and_motion": "Y 52%, Ge 48%"}, {"frequency_cm-1": 221, "symmetry": "Ag", "allowed_in": "Raman", "gruneisen_parameter": 1.6, "slope_cm-1_per_GPa": 4.4, "kinetic_energy_and_motion": "Ge 71%, Y 29%; stretches Ge–Ge"}, {"frequency_cm-1": 222, "symmetry": "B3g", "allowed_in": "Raman", "gruneisen_parameter": 1.76, "slope_cm-1_per_GPa": 4.9, "kinetic_energy_and_motion": "Ge 74%, Y 26%; stretches Ge–Ge"}], "bulk_modulus_GPa": 80, "percent_change_of_axes_for_1_percent_of_volume": {"a": 0.35, "b": 0.28, "c": 0.36}}, "structure": {"cell": {"a": 4.076, "b": 10.673, "c": 14.266}, "sites": [["Y", "4c", 0, 0.0459, 0.25], ["Y", "8f", 0, 0.3308, 0.0966], ["Ge", "4a", 0, 0, 0], ["Ge", "4c", 0, 0.7729, 0.25], ["Ge", "8f", 0, 0.3797, 0.6091]], "relaxed_in": "r²SCAN", "starting_structure": "a calculated one from the Materials Project"}, "ground_state": {"method": "r²SCAN", "program": "dft", "energy_above_hull_meV_per_atom": 1, "magnetic_order": "none"}, "notes_on_the_results": {"notes": ["If it's really a metal, free electrons largely hide the infrared lines.", "Its harmonic spectrum, by frozen waves, has a mode of 48i cm⁻¹ at q = (1/2, 0, 0), so the crystal may distort at 0 K, and all of this is for the undistorted structure."]}, "run_times": {"this_property": ["r²SCAN relaxation in a fixed cell, 6 runs (14 atoms, 288 k-points): from 16 s (1 step) to 32 s (3 steps) on 16 vCPUs (AMD EPYC), summing to 2.5 min.", "r²SCAN DFPT Γ-point phonons with their ground state, 3 runs (14 atoms, 288 k-points): 29 to 31 min each on 16 vCPUs (AMD EPYC), summing to 90 min.", "Together these used 25 vCPU-hours."]}}